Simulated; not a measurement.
{"formula": "NiCu6Ga", "space_group": "I4/mmm", "property": "relaxed structure and formation energy", "method": {"name": "r²SCAN", "program": "dft", "known_error": "On alloys and other crystals with few anions or none in our tests, it missed measured formation enthalpies by 0.05 eV per atom and volumes by 1.5% on average. Its competing phases and elements may have used any of our builds. Put on one zero, their energies agreed within 0.13 meV per atom in nine of ten, but about one magnetic run in fifty ended in another state."}, "notes": ["A learned potential took the relaxation's first steps, and DFT finished it. No distortion of lower symmetry was looked for, except any that an order of spins or orbitals brings, so the crystal may be unstable against one.", "The hull is built from a list of measured and predicted phases of these elements, in the same method. Most of those were relaxed by a learned potential and then loosely by DFT, which in a few left the potential's cell as it was.", "In our tests the cohesive energies of 22 transition metals missed by 0.4 eV per atom on average, and a compound carries its elements' errors in proportion.", "The states at the Fermi level are averaged over about 0.1 eV.", "A label such as Cu1 counts that element's sites, in the structure's order.", "The formation energy is relative to ferromagnetic fcc Ni, fcc Cu and α-Ga.", "Our list of phases has no other structure of this formula, so none was compared."], "structure": {"cell": {"a": 3.535, "c": 14.836}, "sites": [["Ni", "2a", 0, 0, 0], ["Cu", "4e", 0, 0, 0.2477], ["Cu", "8g", 0, 0.5, 0.1266], ["Ga", "2b", 0, 0, 0.5]], "relaxed_in": "r²SCAN", "before_relaxation": {"source": "a calculated one from the Alexandria database", "space_group": "I4/mmm", "cell": {"a": 3.596, "c": 14.944}, "sites": [["Ni", "2a", 0, 0, 0], ["Cu", "4e", 0, 0, 0.2474], ["Cu", "8g", 0, 0.5, 0.1266], ["Ga", "2b", 0, 0, 0.5]]}}, "values": {"formation_energy_eV_per_atom": -0.079, "energy_above_hull_meV_per_atom": 22, "cohesive_energy_eV_per_atom": 3.94, "band_gap_eV": 0.0, "states_at_fermi_level_per_eV_per_atom": 0.35, "unenhanced_sommerfeld_coefficient_mJ_per_K2_per_mol_of_atoms": 0.82, "density_g_per_cm3": 9.13, "volume_Å3_per_atom": 11.59, "magnetic_order": "none", "dimensions_of_bonding": 3, "is_polar": false, "nearest_neighbours_Å": {"Cu–Cu": 2.5, "Ni–Ga": 2.5}, "neighbours": {"Ni": "4 Ga at 2.50 Å and 8 Cu at 2.58 Å [cuboctahedron]", "Cu1": "12 Cu (4 at 2.50, 4 at 2.52 and 4 at 2.57 Å) [cuboctahedron]", "Cu2": "8 Cu (4 at 2.50, 2 at 2.52 and 2 at 2.57 Å), 2 Ni at 2.58 Å and 2 Ga at 2.58 Å [cuboctahedron]", "Ga": "4 Ni at 2.50 Å and 8 Cu at 2.58 Å [cuboctahedron]"}, "shortest_distances_of_other_pairs_Å": {"Ni–Ni": 3.54, "Ga–Ga": 3.54}, "lowest_mixture_of_other_formulas": [{"formula": "Cu", "share_of_atoms": 0.75}, {"formula": "NiGa", "space_group": "P6/mmm", "share_of_atoms": 0.25, "formation_energy_eV_per_atom": -0.402, "structure_is_by_analogy": true}], "energy_above_that_mixture_meV_per_atom": 22}, "notes_on_the_results": {"notes": ["The NiGa in the mixture lies 41 meV per atom below a measured form, which is in space group Pm-3m (COD 1523760).", "The relaxed crystal is itself among the listed phases, one from Alexandria.", "No lower state came from starting with parallel or opposed spins."]}, "run_times": {"relaxation_and_ground_state": ["The learned potential PET-OMat, first guess at the structure, which DFT may not use (8 atoms): 7 s on 4 vCPUs (AMD EPYC).", "r²SCAN single point, 9 runs: from 7 s (8 atoms, 392 k-points, light settings) to 22 s (16 atoms, 196 k-points, spin-polarised, light settings) on 4 vCPUs (AMD EPYC), summing to 1.8 min.", "r²SCAN single point, 2 runs (16 atoms, spin-polarised, light settings): 14 s (200 k-points) and 20 s (288 k-points) on 16 vCPUs (AMD EPYC).", "r²SCAN relaxation (8 atoms, 512 k-points, 7 steps): 23 s on 4 vCPUs (AMD EPYC).", "r²SCAN relaxation (8 atoms, 1,125 k-points, 6 steps): 6 s on 16 vCPUs (AMD EPYC).", "r²SCAN single point with band energies (8 atoms, 512 k-points, bands at 223 k-points): 25 s on 4 vCPUs (AMD EPYC).", "Together these used 21 vCPU-minutes."]}}